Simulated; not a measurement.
{"formula": "Ga2BiAs", "space_group": "I-42d", "property": "plasma frequency and Fermi velocity", "method": {"name": "r²SCAN+rVV10", "program": "The DFT code and BoltzTraP2 26.3.1", "known_error": "In our tests on 28 metals, its plasma frequencies missed the measured ones by 13% in the median and were mostly too high, most of all in the magnets Fe and FeSn, at 1.7 and 2.6 times the measured."}, "caution": "Some of these results are doubtful; see the notes after them.", "values": {"plasma_frequency_eV": null, "rms_fermi_velocity_1e5_m_per_s": null, "resistivity_times_mean_free_path_1e-16_ohm_m2": null}, "structure": {"cell": {"a": 5.99, "c": 11.867}, "sites": [["Ga", "8d", 0.2852, 0.25, 0.125], ["Bi", "4a", 0, 0, 0], ["As", "4b", 0, 0, 0.5]], "relaxed_in": "r²SCAN+rVV10", "starting_structure": "a calculated one from the Alexandria database"}, "ground_state": {"method": "r²SCAN+rVV10", "program": "dft", "energy_above_hull_meV_per_atom": 33, "magnetic_order": "none"}, "notes_on_the_results": {"notes": ["BoltzTraP2 interpolated the bands from 13022 irreducible k-points. The sums over the Fermi surface are at 300 K, without spin–orbit coupling. The plasma frequency is Drude's, unscreened. All electrons are taken to have one mean free path λ, which isn't calculated. Correlations that make electrons heavier are left out. The figures below failed a check, so they are only a guide, and aren't given as values.", "The plasma frequency is 0.16 eV in the ab plane and 0.21 along c, with a root mean square of 0.18. The root-mean-square velocity is 5.56 × 10⁵ m/s.", "The resistivity times λ is 13000 × 10⁻¹⁶ Ω m² in the ab plane and 7800 along c, with a harmonic mean of 10000. A product of over 999 isn't given as a value, since it is only rough, and the k-mesh's noise can make it far too low.", "With under 0.02 states per eV and atom at the Fermi level the sums are unsure, since the k-meshes may miss or misjudge such small pockets of carriers. The valence and conduction bands overlap by next to nothing, if at all, so the number of carriers depends strongly on the temperature.", "These figures aren't settled: between the two densest k-meshes that were used, the lowest, the middle and the highest plasma frequency differ by 0.01, 0.01 and 0.02 eV, and their root mean square by 8%.", "A plasma frequency under 0.2 eV may be mostly the k-mesh's noise.", "The remaining notes are on the crystal's structure and ground state.", "The ground state's bands, in r²SCAN+rVV10, touch or overlap only slightly, and that functional can close a real gap."]}, "run_times": {"this_property": ["r²SCAN+rVV10 single point with band energies (8 atoms, 147 k-points, bands at 46 k-points): 18 s on 4 vCPUs (AMD EPYC).", "r²SCAN+rVV10 single point with band energies, 17 runs (8 atoms, 147 k-points): from 10 s (bands at 100 k-points) to 3.5 min (bands at 2,320 k-points) on 16 vCPUs, summing to 17 min.", "BoltzTraP2, band interpolation and Boltzmann transport, 5 runs (8 atoms): from 3 s (5 bands, 278 irreducible k-points) to 18 s (5 bands, 1,590 irreducible k-points) on 4 vCPUs, summing to 34 s.", "BoltzTraP2, band interpolation and Boltzmann transport, 2 runs (8 atoms, 5 bands): 79 s (4,641 irreducible k-points) and 16 min (13,022 irreducible k-points) on 32 vCPUs.", "Together these used 14 vCPU-hours."]}}